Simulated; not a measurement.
{"formula": "MgV2O5", "space_group": "Cmcm", "property": "lattice thermal conductivity", "of": {"temperature_K": 300}, "method": {"name": "the phonons' Boltzmann equation with three-phonon, four-phonon and isotope scattering but none by spins, and wave-like tunnelling between branches, on forces from r²SCAN+U", "program": "The DFT code, phono3py 4.13 and FourPhonon 1.3, with our own scripts for the force constants", "known_error": "In our test of r²SCAN near 300 K on 44 crystals that are bonded in three dimensions, it lay typically 13% above single crystals' measured values and 50% above polycrystals', and one in ten was off by a factor of 2. None of those was a metal or a magnet, or held hydrogen."}, "notes": ["The crystal is taken as perfectly ordered, and any mixing of its elements on one kind of site, as in a solid solution, would usually lower the conductivity, and greatly if their masses differ widely.", "The conductivity is a mean over directions, for the perfect lattice as it is at 0 K, whether or not that survives to this temperature.", "The force constants were fitted to the forces in 46 randomly displaced supercells, with Born charges found by perturbation theory with PBEsol+U, on the crystal as relaxed in that.", "The strongest bonds set the cubic forces' share, which says little of a loosely held atom.", "The carriers' medians are weighted by the heat that each mode carries, and that of the free path needn't be the product of the other two. These medians follow whichever modes still carry the heat, so more scattering can raise them.", "Branches are counted from the lowest at each wavevector.", "The phonons' mesh has 650 wavevectors, and a listed mode's share of the heat is that of all its equivalent wavevectors together. The modes nearest Γ also stand for the longer waves that the mesh misses, so their shares, and those of the lowest frequencies, depend on the mesh. The four-phonon rates are sampled at random, so the lifetime and share of a mode that is scattered mostly that way can be far off.", "Tunnelling between branches is in the conductivity, and is left out of the shares of the heat and of the medians. Tunnelling isn't calculated again for any figure in grains, with one isotope or without four-phonon scattering.", "The grains' walls are taken to scatter every phonon.", "The heat capacity and the diffusivity too are the vibrations' alone.", "Wavevectors q are in the reciprocal axes of the conventional cell.", "The remaining notes are on the crystal's structure and ground state.", "r²SCAN+U can choose the wrong magnetic order, or give one to a crystal that really has none.", "A U can give moments to a compound with one d electron that really has none, as it does the metal SrVO₃, and VO₂, whose ions really pair."], "values": {"conductivity_W_per_m_K": 6.5, "conductivity_by_axis_W_per_m_K": {"a": 7.2, "b": 4.8, "c": 7.3}, "isotopically_pure_conductivity_W_per_m_K": 6.5, "conductivity_in_100_nm_grains_W_per_m_K": 4.3, "lattice_thermal_diffusivity_mm2_per_s": 2.7, "isochoric_heat_capacity_MJ_per_m3_K": 2.37, "heat_carriers": {"median_free_path_nm": 29, "median_speed_km_per_s": 3.5, "median_lifetime_ps": 7.0, "percent_of_heat_capacity_that_carries_half_the_heat": 0.72}, "frequency_below_which_heat_is_carried_cm-1": {"50%": 61, "90%": 415}, "percent_of_heat_by_frequency_cm-1": {"0 to 100": 64, "100 to 200": 15, "200 to 300": 6, "300 to 400": 4, "400 to 500": 4, "500 to 600": 3, "over 600": 3}, "percent_of_heat_by_branch": {"1": 24, "2": 27, "3": 11, "4": 4, "5": 4, "6": 2, "7 to 48": 27}, "modes_that_carry_the_most_heat": [{"branch": 2, "at": "q = (0, 0, 1/5)", "equivalent_wavevectors": 2, "frequency_cm-1": 31, "speed_km_per_s": 5.0, "lifetime_ps": 180, "percent_of_heat": 7.6}, {"branch": 1, "at": "q = (0, 1/5, 1/5)", "equivalent_wavevectors": 4, "frequency_cm-1": 34, "speed_km_per_s": 4.4, "lifetime_ps": 71, "percent_of_heat": 4.5}, {"branch": 2, "at": "q = (1/13, 0, 0)", "equivalent_wavevectors": 2, "frequency_cm-1": 34, "speed_km_per_s": 4.8, "lifetime_ps": 62, "percent_of_heat": 3.0}, {"branch": 2, "at": "q = (1/13, 1/5, 1/5)", "equivalent_wavevectors": 8, "frequency_cm-1": 45, "speed_km_per_s": 4.5, "lifetime_ps": 23, "percent_of_heat": 2.8}, {"branch": 2, "at": "q = (0, 1/5, 1/5)", "equivalent_wavevectors": 4, "frequency_cm-1": 37, "speed_km_per_s": 4.0, "lifetime_ps": 48, "percent_of_heat": 2.5}, {"branch": 1, "at": "q = (1/13, 1/5, 0)", "equivalent_wavevectors": 4, "frequency_cm-1": 36, "speed_km_per_s": 3.9, "lifetime_ps": 41, "percent_of_heat": 2.1}, {"branch": 3, "at": "q = (1/13, 0, 0)", "equivalent_wavevectors": 2, "frequency_cm-1": 51, "speed_km_per_s": 6.9, "lifetime_ps": 20, "percent_of_heat": 2.0}, {"branch": 3, "at": "q = (0, 1/5, 0)", "equivalent_wavevectors": 2, "frequency_cm-1": 46, "speed_km_per_s": 6.8, "lifetime_ps": 20, "percent_of_heat": 1.8}], "heat_capacity_weighted_anharmonic_linewidth_percent_of_frequency": 2.6, "cubic_forces_at_classical_thermal_displacements_percent_of_harmonic": 15, "four_phonon_percent_of_heat_carrying_phonons_scattering": 19, "tunnelling_percent_of_conductivity": 7}, "structure": {"cell": {"a": 3.673, "b": 9.99, "c": 11.019}, "sites": [["Mg", "4c", 0, 0.1114, 0.25], ["V", "8f", 0, 0.1998, 0.5971], ["O", "4c", 0, 0.6982, 0.25], ["O", "8f", 0, 0.0408, 0.6273], ["O", "8f", 0, 0.2363, 0.078]], "relaxed_in": "r²SCAN+U (U = 1 eV on V)", "starting_structure": "a calculated one from the Materials Project"}, "ground_state": {"method": "r²SCAN+U", "program": "dft", "energy_above_hull_meV_per_atom": 20, "magnetic_order": "antiferromagnetic"}, "notes_on_the_results": {"notes": ["The forces are those of the antiferromagnetic state that was calculated, at 0 K. Its spins or orbitals then have less symmetry than the crystal, so the fit averages the force constants over their domains, and misses the harmonic forces by 0.8%. Heat that the spins carry is left out, and so is their scattering of phonons. That scattering would lower the lattice's part, above all where the spins are disordered. In our test at 300 K, MnF₂, MnO and MnTe, and NiO and Fe₂O₃ with a U, came out at 0.7 to 1.4 times their measured conductivities, but Cr₂O₃ at 3.4 times.", "The conductivity would be 28% higher without four-phonon scattering, and unchanged in the relaxation-time approximation.", "Our own correction for the longest sound waves, which phono3py's mesh samples poorly, gives 14% of the conductivity.", "A separate calculation of its harmonic spectrum, by frozen waves, found no imaginary mode at its own wavevectors."]}, "run_times": {"this_property": ["Drawing of randomly displaced supercells: 2 s on 4 vCPUs (AMD EPYC).", "r²SCAN+U single point, 50 runs (spin-polarised): from 20 s (96 atoms, 2 k-points) to 2.5 min (160 atoms, 6 k-points) on 16 vCPUs, summing to 47 min.", "PBEsol+U single point, 2 runs (32 atoms, 24 k-points, spin-polarised): 15 to 18 s each on 4 vCPUs (AMD EPYC).", "PBEsol+U single point (32 atoms, 96 k-points, spin-polarised): 18 s on 16 vCPUs (AMD EPYC).", "PBEsol+U search for the lowest filling of the orbitals (32 atoms, 8 k-points, spin-polarised, light settings): 9 s on 4 vCPUs (AMD EPYC).", "PBEsol+U relaxation (32 atoms, 24 k-points, spin-polarised, 5 steps): 11 s on 16 vCPUs (AMD EPYC).", "PBEsol+U single point with band energies, 3 runs (32 atoms, 96 k-points, spin-polarised): from 20 s (bands at 25 k-points) to 43 s (bands at 77 k-points) on 16 vCPUs (AMD EPYC), summing to 89 s.", "PBEsol+U DFPT permittivity and Born charges with their ground state (32 atoms, 40 k-points, 48-point k-mesh for the field's response in a reduced basis, spin-polarised): 6.4 min on 16 vCPUs (AMD EPYC).", "phono3py and FourPhonon, phonon Boltzmann transport with three-phonon scattering and randomly sampled four-phonon processes, after a fit of force constants to given forces (16 atoms, 650 three-phonon q-points): 8.7 min on 16 vCPUs (AMD EPYC).", "Together these used 17 vCPU-hours."]}}